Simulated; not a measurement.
{"step": "Si(CH3)3(N(CH3)2)* → Si(CH3)2(N(CH3)2)* + CH3*", "face": "W(110)", "about": "Part of a network of reactions for the thermal atomic layer deposition of W on itself. The slab was cut from the crystal at rev-vdW-DF2's lattice (a = 3.172 Å), and is 6.7 Å thick, with its lowest 50% of atoms held. In rev-vdW-DF2's tests of this slab with Cl, CO and an adatom, a finer k-mesh than the energies' moved an energy of adsorption by up to 0.04 eV (2.1%), a wider cell (where the site was the same) by 0.010 eV (0.5%), and more held layers by 0.02 eV (0.8%), where the percentages are of those energies' mean size.", "method": "Plane-wave PAW DFT in our DFT code. rev-vdW-DF2 made the structures and vibrations, from starts that learned potentials proposed, and r²SCAN+rVV10, optB88-vdW and RPBE are single points on those structures. optB88-vdW is close kin to rev-vdW-DF2, so their agreement shows little, and RPBE has no dispersion, so it binds large fragments too weakly. A star marks what is adsorbed. Each fragment is alone in its cell on a clean face, where a film that grows is crowded and rough. Energies are electronic, with no zero-point energy unless they say so. The slab is W64, with its lowest 32 atoms held, in a cell of 1.14 nm² by 25 Å, with a dipole correction. Its k-mesh is 3×3 for structures and 3×3 for energies, which are extrapolated from a Gaussian smearing of 0.2 eV. Each energy had a search for lower electronic states. rev-vdW-DF2's also tested for a magnet, and the other methods have spin only where it found one. Wavenumbers are with the slab held still, so by the reduced mass the stretch of a bond to one of its atoms is too low, by up to about half where that atom is much the lighter. Reactants and products are each at their lowest found, and apart, from runs that aren't among those timed here. For a metal complex that any cycle doses, a whole silane, H2, O2, O3 and N2O, that is only among the forms in which it lands from the gas. Free molecules and solids were relaxed in rev-vdW-DF2 too, in cells and meshes of their own, and each method has one cutoff for them and the slab. Atoms count as bonded within 1.22 times the sum of their covalent radii plus 0.1 Å, and hollows of different stacking aren't told apart.", "search": "The learned potential PET-MAD began 18 scans and 40 guesses with the bonds half made, and refined the lowest, which it also tried at 24 other places. Another learned potential climbed from 32 copies of the lowest tops. DFT tried 4 of the lowest paths, and a lower one may exist. Moves between sites and conformers are taken to be faster than the step. One calculator jumped between all these structures, which is the likely cause of any warning on its trajectory's energy.", "known_errors": ["Against 15 barriers of small molecules on Ru, Rh, Ir and NiAl, derived from measurements (three are those of functionals that match molecular beams, one of them RPBE), the mean absolute error was 0.41 eV (46% of the mean size) in rev-vdW-DF2, 0.50 (55%) in r²SCAN+rVV10, 0.35 (39%) in optB88-vdW and 0.16 (18%) in RPBE. On average rev-vdW-DF2 put the 7 from the gas 0.56 eV (77%) too low, the 5 splittings on the surface 0.29 eV (31%) too low and the 3 recombinations 0.28 eV (22%) too high. In rev-vdW-DF2, 29 differences between them of over 0.2 eV (0.87 on average) were 58% off, and 86% had the right sign. So rev-vdW-DF2 missed our pass mark (0.2 eV and 25%, with differences under 50% off and 85% right in sign). RPBE met it. Trends between faces are barely tested. No measured case had a halogen, a precursor or a large ligand, or was on Mo or a silicide.", "A random 162 steps were searched again on PET-MAD alone, about three times as hard and from another seed. In rev-vdW-DF2 its top was over 0.1 eV lower (about 14% of a typical barrier) in 24, and that much higher in 11. Only 10 of the lower ones were converged saddles that lead to the products, and those were at most 0.5 eV lower.", "As a test of the program alone, VASP made r²SCAN+rVV10 single points on the same structures for 1099 steps of smaller fragments without spin. Its barriers differed from our DFT code's by a mean 0.004 eV (0.6% of their mean size), and by at most 0.03."], "outcome": "The top is a saddle that was converged on DFT's forces, with a negative curvature along its mode. DFT relaxations from its two sides gave the structures before and after it. Those could stop at 0.05 eV/Å, so either may be a shelf and no true minimum.", "top_above_the_reactants_eV": {"rev-vdW-DF2": 0.57, "r²SCAN+rVV10": 0.5, "optB88-vdW": 0.72, "RPBE": 0.89, "range": "0.39 eV, 58% of their mean size (0.22 eV without RPBE)"}, "top_above_the_free_molecule_eV": {"rev-vdW-DF2": -0.56, "r²SCAN+rVV10": -0.88, "optB88-vdW": -0.45, "RPBE": 1.35, "range": "2.23 eV, 275% of their mean size (0.43 eV without RPBE)", "signs": "differ, but only by RPBE's"}, "reaction_energy_eV": {"rev-vdW-DF2": -1.56, "r²SCAN+rVV10": -1.79, "optB88-vdW": -1.33, "RPBE": -1.27, "range": "0.52 eV, 35% of their mean size (0.46 eV without RPBE)", "signs": "agree"}, "rates": {"about": "By transition-state theory, at kT/h over the highest in free energy of the top and the two sides, with no tunnelling, diffusion or count of equivalent paths. Where two fragments meet, a constant is per site, and is to be multiplied by both coverages. The adsorbate's atoms vibrate harmonically on a rigid slab, with imaginary modes and those under 50 cm⁻¹ raised to that, which understates the entropy of what is loosely bound.", "°C": [200, 300, 400], "forward": {"rev-vdW-DF2_zero_point_change_to_the_top_eV": -0.05, "rev-vdW-DF2_prefactor_over_the_top_at_300_°C_per_s": "2.4e+11", "log10_rate_constant_per_s": {"rev-vdW-DF2": [5.9, 6.8, 7.5], "r²SCAN+rVV10": [6.6, 7.4, 8.0], "optB88-vdW": [4.2, 5.5, 6.3], "RPBE": [2.4, 4.0, 5.1], "range": [4.2, 3.4, 2.9], "range_without_RPBE": [2.4, 1.9, 1.7]}}, "backward": {"rev-vdW-DF2_zero_point_change_to_the_top_eV": 0.01, "rev-vdW-DF2_prefactor_over_the_top_at_300_°C_per_s": "6.2e+12", "log10_rate_constant_per_s": {"rev-vdW-DF2": [-9.9, -6.0, -3.2], "r²SCAN+rVV10": [-11.7, -7.4, -4.4], "optB88-vdW": [-9.1, -5.3, -2.6], "RPBE": [-10.3, -6.3, -3.4], "range": [2.6, 2.1, 1.8], "range_without_RPBE": [2.6, 2.1, 1.8]}}, "from_the_gas": {"about": "Of an ideal gas that is trapped at every collision, and then either leaves or takes this step, on 15 sites a nm².", "collisions_per_site_and_s_at_10_Pa": [7500.0, 6800.0, 6300.0], "log10_chance_per_collision": {"rev-vdW-DF2": [-1.2, -2.2, -2.9], "r²SCAN+rVV10": [0.0, -0.1, -0.6], "optB88-vdW": [-2.3, -3.1, -3.7], "RPBE": [-21.5, -19.0, -17.2], "range": [21.5, 18.9, 16.6], "range_without_RPBE": [2.3, 3.0, 3.1]}}}, "in_rev-vdW-DF2": {"apart": {"Si(CH3)3(N(CH3)2)*": "N to 1 W", "CH3*": "C to 3 W", "Si(CH3)2(N(CH3)2)*": "N to 1 W; Si to 3 W"}, "along_the_path": {"before": {"eV_against_the_top_on_the_structures_mesh": -0.57, "parting_Si10–C19_Å": 1.87, "bonded": "N to 1 W"}, "top": {"eV_against_the_top_on_the_structures_mesh": 0.0, "parting_Si10–C19_Å": 2.0, "bonded": "N to 1 W; Si to 2 W; C to 1 W; H to 1 W"}, "after": {"eV_against_the_top_on_the_structures_mesh": -1.29, "parting_Si10–C19_Å": 2.89, "bonded": "N to 1 W; Si to 2 W; C to 2 W; H to 1 W"}}, "at_the_top": {"bonds_to_the_slab_Å": {"N5–W(s)": [2.24], "Si10–W(s)": [2.9, 2.95], "C19–W(s)": [2.5], "H21–W(s)": [2.1]}, "own_bonds_Å": {"C1–N5": 1.48, "N5–C6": 1.47, "N5–Si10": 1.93, "Si10–C11": 1.9, "Si10–C15": 1.92, "Si10–C19": 2.0, "C19–H21": 1.15}, "bader_charge_e": -0.39, "bader_charges_e": {"C1": 0.29, "N5": -1.32, "C6": 0.26, "Si10": 2.41, "C11": -0.7, "C15": -0.64, "C19": -0.71}, "work_function_eV": {"clean": 5.02, "with_it": 3.92}, "d_band_centre_of_the_bonded_atoms_when_clean_eV": 0.0, "largest_move_of_a_slab_atom_Å": 0.15, "wavenumbers_cm-1": "112i 44 75 95 117 145 192 206 207 241 258 266 270 287 314 335 355 365 373 463 477 508 595 626 653 687 740 762 792 811 881 999 1036 1098 1099 1180 1203 1233 1244 1268 1340 1344 1374 1374 1384 1399 1412 1418 1423 1431 1472 2373 2613 2757 2782 2900 2915 2932 2942 2946 2976 3003 3009 3012 3016 3053", "structure_Å": "C1 0.00 0.00 2.93; H2 0.00 0.12 4.03; H3 0.04 -1.07 2.68; H4 -0.96 0.41 2.56; N5 1.12 0.73 2.32; C6 1.00 2.14 2.72; H7 0.76 2.25 3.79; H8 0.13 2.62 2.18; H9 1.92 2.71 2.51; Si10 2.88 0.02 2.70; C11 2.56 -1.80 3.13; H12 2.11 -2.46 2.35; H13 3.50 -2.28 3.43; H14 1.85 -1.87 3.98; C15 3.01 0.84 4.43; H16 3.32 1.90 4.39; H17 3.77 0.31 5.02; H18 2.06 0.79 4.99; C19 4.86 0.15 2.53; H20 5.11 -0.71 3.17; H21 5.55 -0.10 1.64; H22 5.21 1.09 2.97; W(s) 1.49 0.43 0.14; W(s) 4.18 0.44 0.14"}}, "notes": ["Si(CH3)3(N(CH3)2)* is taken as it lands from the gas, with no full bond from its Si to the slab. A form with one may be much lower, and may be the one in which it lands on another face.", "In RPBE the reactant lies above the free molecule at this structure, so that method's rates here mean little."], "run_times": ["a search for a fragment's poses with the learned potential PET-MAD (86 atoms): 631 s on 16 vCPUs (Intel Xeon).", "a search for a step's saddles with the learned potential PET-MAD (86 atoms): 1,049 s on 16 vCPUs (Intel Xeon).", "rev-vdW-DF2 search for a saddle and its ends in our DFT code, with the learned potential PET-MAD choosing the steps, 2 runs (86 atoms): 1,678 to 2,191 s each on 16 vCPUs (AMD EPYC, Intel Xeon).", "rev-vdW-DF2 relaxation of a slab in our DFT code (64 atoms): 78 s on 16 vCPUs (Intel Xeon).", "rev-vdW-DF2 single point on a slab in our DFT code, with a search for lower electronic states, 3 runs (64 to 86 atoms): 122 to 786 s each on 16 vCPUs (AMD EPYC, Intel Xeon).", "r²SCAN+rVV10 single point on a slab in our DFT code, with a search for lower electronic states, 2 runs (64 to 86 atoms): 151 to 196 s each on 16 vCPUs (AMD EPYC).", "optB88-vdW single point on a slab in our DFT code, with a search for lower electronic states, 2 runs (64 to 86 atoms): 45 to 202 s each on 16 vCPUs (AMD EPYC, Intel Xeon).", "RPBE single point on a slab in our DFT code, with a search for lower electronic states, 2 runs (64 to 86 atoms): 29 to 80 s each on 16 vCPUs (AMD EPYC).", "searches for saddles and their ends with a learned potential, and not DFT (86 atoms): 20 s on one shared H100.", "rev-vdW-DF2 force constants of an adsorbate by finite differences in our DFT code, 4 runs (86 atoms): 1,420 to 2,873 s each on 16 vCPUs (AMD EPYC, Intel Xeon)."]}